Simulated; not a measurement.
{"step": "SiHF* → SiH* + F*", "face": "Mo₅Si₃(110)", "about": "Part of a network of reactions for the thermal atomic layer deposition of Mo5Si3 on itself. The slab was cut from the crystal at rev-vdW-DF2's lattice (a = 9.661, c = 4.905 Å), and is 6.8 Å thick, with its lowest 39% of atoms held and Si outermost. In rev-vdW-DF2 it had the lowest surface energy of 18 endings of 3 low-index faces that aren't polar, each in its smallest cell, at chemical potentials midway between those of the film's equilibria with its two neighbouring solids. In rev-vdW-DF2's tests of this slab with Cl, CO and an adatom, a finer k-mesh than the energies' moved an energy of adsorption by up to 0.01 eV (0.7%), a wider cell (where the site was the same) by 0.010 eV (0.5%), and more held layers by 0.11 eV (5.8%), where the percentages are of those energies' mean size.", "method": "Plane-wave PAW DFT in our DFT code. rev-vdW-DF2 made the structures and vibrations, from starts that learned potentials proposed, and r²SCAN+rVV10, optB88-vdW and RPBE are single points on those structures. optB88-vdW is close kin to rev-vdW-DF2, so their agreement shows little, and RPBE has no dispersion, so it binds large fragments too weakly. A star marks what is adsorbed. Each fragment is alone in its cell on a clean face, where a film that grows is crowded and rough. Energies are electronic, with no zero-point energy unless they say so. The slab is Mo30Si24, with its lowest 21 atoms held, in a cell of 1.01 nm² by 22.5 Å, with a dipole correction. Its k-mesh is 2×2 shifted for structures and 3×3 for energies, which are extrapolated from a Gaussian smearing of 0.2 eV. Each energy had a search for lower electronic states. rev-vdW-DF2's also tested for a magnet, and the other methods have spin only where it found one. Wavenumbers are with the slab held still, so by the reduced mass the stretch of a bond to one of its atoms is too low, by up to about half where that atom is much the lighter. Reactants and products are each at their lowest found, and apart, from runs that aren't among those timed here. Atoms count as bonded within 1.22 times the sum of their covalent radii plus 0.1 Å, and hollows of different stacking aren't told apart.", "search": "The learned potential PET-MAD began 18 scans and 40 guesses with the bonds half made, and refined the lowest, which it also tried at 24 other places. Another learned potential climbed from 32 copies of the lowest tops. DFT tried 3 of the lowest paths, and a lower one may exist. Moves between sites and conformers are taken to be faster than the step. One calculator jumped between all these structures, which is the likely cause of any warning on its trajectory's energy.", "known_errors": ["Against 15 barriers of small molecules on Ru, Rh, Ir and NiAl, derived from measurements (three are those of functionals that match molecular beams, one of them RPBE), the mean absolute error was 0.41 eV (46% of the mean size) in rev-vdW-DF2, 0.50 (55%) in r²SCAN+rVV10, 0.35 (39%) in optB88-vdW and 0.16 (18%) in RPBE. On average rev-vdW-DF2 put the 7 from the gas 0.56 eV (77%) too low, the 5 splittings on the surface 0.29 eV (31%) too low and the 3 recombinations 0.28 eV (22%) too high. In rev-vdW-DF2, 29 differences between them of over 0.2 eV (0.87 on average) were 58% off, and 86% had the right sign. So rev-vdW-DF2 missed our pass mark (0.2 eV and 25%, with differences under 50% off and 85% right in sign). RPBE met it. Trends between faces are barely tested. No measured case had a halogen, a precursor or a large ligand, or was on Mo or a silicide.", "A random 162 steps were searched again on PET-MAD alone, about three times as hard and from another seed. In rev-vdW-DF2 its top was over 0.1 eV lower (about 14% of a typical barrier) in 24, and that much higher in 11. Only 10 of the lower ones were converged saddles that lead to the products, and those were at most 0.5 eV lower.", "As a test of the program alone, VASP made r²SCAN+rVV10 single points on the same structures for 1099 steps of smaller fragments without spin. Its barriers differed from our DFT code's by a mean 0.004 eV (0.6% of their mean size), and by at most 0.03."], "outcome": "The top is a saddle that was converged on DFT's forces, with a negative curvature along its mode. DFT relaxations from its two sides gave the structures before and after it. Those could stop at 0.05 eV/Å, so either may be a shelf and no true minimum.", "top_above_the_reactants_eV": {"rev-vdW-DF2": 0.81, "r²SCAN+rVV10": 0.87, "optB88-vdW": 0.83, "RPBE": 0.95, "range": "0.14 eV, 16% of their mean size (0.06 eV without RPBE)"}, "reaction_energy_eV": {"rev-vdW-DF2": 0.3, "r²SCAN+rVV10": 0.26, "optB88-vdW": 0.33, "RPBE": 0.32, "range": "0.07 eV, 23% of their mean size (0.07 eV without RPBE)", "signs": "agree"}, "rates": {"about": "By transition-state theory, at kT/h over the highest in free energy of the top and the two sides, with no tunnelling, diffusion or count of equivalent paths. Where two fragments meet, a constant is per site, and is to be multiplied by both coverages. The adsorbate's atoms vibrate harmonically on a rigid slab, with imaginary modes and those under 50 cm⁻¹ raised to that, which understates the entropy of what is loosely bound.", "°C": [200, 300, 400], "forward": {"rev-vdW-DF2_zero_point_change_to_the_top_eV": -0.03, "rev-vdW-DF2_prefactor_over_the_top_at_300_°C_per_s": "1.3e+12", "log10_rate_constant_per_s": {"rev-vdW-DF2": [3.8, 5.3, 6.3], "r²SCAN+rVV10": [3.2, 4.7, 5.9], "optB88-vdW": [3.6, 5.1, 6.2], "RPBE": [2.4, 4.1, 5.3], "range": [1.4, 1.2, 1.0], "range_without_RPBE": [0.6, 0.6, 0.4]}}, "backward": {"rev-vdW-DF2_zero_point_change_to_the_top_eV": -0.01, "rev-vdW-DF2_prefactor_over_the_top_at_300_°C_per_s": "2.7e+12", "log10_rate_constant_per_s": {"rev-vdW-DF2": [7.0, 8.0, 8.6], "r²SCAN+rVV10": [6.0, 7.1, 7.9], "optB88-vdW": [7.3, 8.2, 8.8], "RPBE": [5.9, 7.0, 7.9], "range": [1.4, 1.2, 0.9], "range_without_RPBE": [1.3, 1.1, 0.9]}}}, "in_rev-vdW-DF2": {"apart": {"SiHF*": "Si to 2 Mo", "F*": "F to 1 Si", "SiH*": "Si to 2 Mo and 1 Si"}, "along_the_path": {"before": {"eV_against_the_top_on_the_structures_mesh": -0.77, "parting_F1–Si2_Å": 1.63, "bonded": "Si to 2 Mo"}, "top": {"eV_against_the_top_on_the_structures_mesh": 0.0, "parting_F1–Si2_Å": 2.6, "bonded": "F to 1 Si; Si to 2 Mo"}, "after": {"eV_against_the_top_on_the_structures_mesh": -0.09, "parting_F1–Si2_Å": 3.16, "bonded": "F to 1 Si; Si to 2 Mo and 1 Si"}}, "at_the_top": {"bonds_to_the_slab_Å": {"F1–Si(s)": [1.69], "Si2–Mo(s)": [2.4, 2.4]}, "own_bonds_Å": {"Si2–H3": 1.5}, "bader_charge_e": -0.79, "bader_charges_e": {"F1": -0.9, "Si2": 0.71, "H3": -0.61}, "work_function_eV": {"clean": 4.92, "with_it": 4.83}, "d_band_centre_of_the_bonded_atoms_when_clean_eV": -0.32, "largest_move_of_a_slab_atom_Å": 0.2, "wavenumbers_cm-1": "93i 146 146 248 374 456 493 501 2093", "structure_Å": "F1 0.00 0.00 0.94; Si2 1.91 -1.77 1.00; H3 2.04 -1.90 2.49; Si(s) -0.11 0.11 -0.74; Mo(s) 2.80 -0.63 -0.92; Mo(s) 0.84 -2.75 -0.92"}}, "run_times": ["a search for a fragment's poses with the learned potential PET-MAD (57 atoms): 118 s on 16 vCPUs (AMD EPYC).", "a search for a step's saddles with the learned potential PET-MAD (57 atoms): 317 s on 16 vCPUs (AMD EPYC).", "rev-vdW-DF2 search for a saddle and its ends in our DFT code, with the learned potential PET-MAD choosing the steps, 2 runs (57 atoms): 370 to 607 s each on 16 vCPUs (AMD EPYC).", "rev-vdW-DF2 relaxation of a slab in our DFT code (54 atoms): 20 s on 16 vCPUs (AMD EPYC).", "rev-vdW-DF2 single point on a slab in our DFT code, with a search for lower electronic states, 3 runs (54 to 57 atoms): 14 to 287 s each on 16 vCPUs (AMD EPYC, Intel Xeon).", "r²SCAN+rVV10 single point on a slab in our DFT code, with a search for lower electronic states, 2 runs (54 to 57 atoms): 105 to 246 s each on 16 vCPUs (Intel Xeon).", "optB88-vdW single point on a slab in our DFT code, with a search for lower electronic states, 2 runs (54 to 57 atoms): 19 to 25 s each on 16 vCPUs (AMD EPYC).", "RPBE single point on a slab in our DFT code, with a search for lower electronic states, 2 runs (54 to 57 atoms): 16 to 47 s each on 16 vCPUs (AMD EPYC, Intel Xeon).", "searches for saddles and their ends with a learned potential, and not DFT (57 atoms): 16 s on one shared H100.", "rev-vdW-DF2 force constants of an adsorbate by finite differences in our DFT code (57 atoms): 331 s on 16 vCPUs (Intel Xeon)."]}